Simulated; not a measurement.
{"formula": "Ba3In3Ga8", "space_group": "Immm", "property": "optical response and colour of a metal", "method": {"name": "r²SCAN", "program": "dft", "known_error": "In our tests on 21 metals, its reflectance near 633 nm missed the measured one by 4 percentage points in the median, but by 19 to 28 in copper, TiN and AuAl₂, and in an earlier test by 38 in VN."}, "notes": ["The spectrum is that of independent particles, without local fields or spin–orbit coupling. The free electrons' damping isn't calculated, but taken as 0.1 eV. The transitions between bands are smeared by 0.1 eV, and their lifetimes, which would smooth peaks and dips, are left out.", "A reflectance is a flat surface's at normal incidence, and the colour is that of its mirror reflection in daylight. They and ε are means over polarisations. The film is free-standing and has that mean ε, and the sunlight is AM1.5G. The sphere is far smaller than the wavelength, and a value for a range is a mean over photon energy. The dip is the lowest clear local minimum from 390 to 750 nm, and its place is only rough.", "The lowest plasmon is taken as the first energy at which ε₁ rises through zero with an ε₂ under 2, or under 5 if that zero is sharp. The strongest peak of energy loss can lie far higher. Over 8 eV ε₁ often grazes zero, so the plasmon can be many eV wide, and another zero could have counted. Its energy hasn't been tested against measurement."], "values": {"unscreened_plasma_energy_of_free_electrons_eV": 3.83, "least_unscreened_plasma_energy_over_polarisations_eV": 2.96, "polarisation_of_plasmon_and_onset": "along c", "lowest_plasmon_eV": 11.68, "interband_onset_eV": null, "reflectance_percent": {"450 nm": 64, "550 nm": 61, "633 nm": 62, "650 nm": 62}, "permittivity_at_633_nm": {"ε1": -6.4, "ε2": 23}, "dip_in_reflectance": {"wavelength_nm": 520, "reflectance_percent": 60}, "interband_ε2": {"0.5 eV": 99, "0.75 eV": 63, "1 eV": 45, "1.25 eV": 33, "1.5 eV": 28, "2 eV": 23, "3 eV": 14, "5 eV": 4.5}, "plasmonic_quality_−ε1/ε2_at_633_nm": 0.27, "colour_CIELAB": {"L*": 82, "a*": 2, "b*": -2, "C*": 3}, "sunlight_absorbed_by_an_opaque_piece_percent": 34, "daylight_through_a_10_nm_film_percent": 19, "width_of_hyperbolic_range_eV": 0.0, "absorption_of_a_small_sphere_in_water_um2_per_um3": {"400 to 700 nm": 13, "700 to 1350 nm": 4.3}, "mean_interband_ε2_from_800_to_2500_nm": 49}, "structure": {"cell": {"a": 4.639, "b": 10.348, "c": 14.483}, "sites": [["Ba", "2a", 0, 0, 0], ["Ba", "4i", 0, 0, 0.3123], ["In", "2d", 0.5, 0, 0.5], ["In", "4h", 0, 0.2158, 0.5], ["Ga", "8l", 0, 0.2638, 0.1623], ["Ga", "8l", 0, 0.3702, 0.3353]], "relaxed_in": "r²SCAN", "starting_structure": "a calculated one from the Alexandria database"}, "ground_state": {"method": "r²SCAN", "program": "dft", "energy_above_hull_meV_per_atom": 95, "magnetic_order": "none"}, "notes_on_the_results": {"notes": ["The free electrons' plasma energy is 3.83 eV (3.9 along a, 3.0 along b and 4.5 along c). The plasmon is given for light polarised along c, where the crystal conducts best. With the transitions between bands, the lowest plasmon lies at 11.68 eV, where that polarisation's ε₁ rises through zero and ε₂, with the free electrons' part, is 0.34.", "For light polarised along c, the ε₂ of the transitions between bands is already over 1 at 0.3 eV, the lowest energy that is looked at, so no onset is given. A clear window, in which it stays under 1 just above the plasmon, is looked for only where the plasmon lies under 5 eV.", "At 633 nm, depending on the polarisation, it reflects 63% along a, 62% along b and 60% along c, a contrast of 3 points.", "The absorption of a small sphere of it in water has no strong, clear peak between 0.5 and 5 eV, but rises to 108 μm² per μm³ by 5 eV. The sphere's plasmon needs ε₁ near −3.5 and a small ε₂.", "From 0.60 eV to 0.87 eV, ε₁ is negative for one polarisation and positive for another. But to count as hyperbolic it has to be larger in size than ε₂ in both, and no such range is 0.05 eV wide. Within that stretch it comes nearest at 0.73 eV, where ε is −32 + 71i along a, 11 + 64i along b and −64 + 72i along c."]}, "run_times": {"this_property": ["r²SCAN single point with independent-particle optics (14 atoms, 225 k-points, 200 bands, k·p interpolation between the k-points): 71 s on 16 vCPUs (AMD EPYC)."]}}